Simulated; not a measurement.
{"formula": "Ti2Ge", "space_group": "P6_3/mmc", "property": "magnetic ground state among collinear orders", "method": {"name": "r²SCAN", "program": "dft", "known_error": "On metals with no moment on V to Ni or in an f shell in our tests, it told rightly whether a magnet has a net moment or is an antiferromagnet in 4 of 7, gave moments to 7 of 18 that have no magnetic order, and made weak magnets' moments several times too large. Its competing phases and elements may have used any of our builds. Put on one zero, their energies agreed within 0.13 meV per atom in nine of ten, but about one magnetic run in fifty ended in another state."}, "notes": ["The moments are spins alone, and a site's is that within a sphere whose radius is about 0.4 of its atom's shortest bond.", "A label such as Ti1 counts that element's sites, in the structure's order."], "caution": "Some of these results are doubtful; see the notes after them.", "structure": {"cell": {"a": 4.496, "c": 5.355}, "sites": [["Ti", "2a", 0, 0, 0], ["Ti", "2c", "1/3", "2/3", 0.25], ["Ge", "2d", "1/3", "2/3", 0.75]], "relaxed_in": "r²SCAN", "starting_structure": "a calculated one from the Alexandria database"}, "values": {"magnetic_order": "antiferromagnetic", "kind_of_order_is_decided_in_this_method": true, "net_moment_μB_per_formula_unit": 0.0, "site_moments_μB": {"Ti1": [0.41, -0.41], "Ti2": [0.35, -0.35, 0.0]}, "list_of_orders": [{"order": "the ground state's order (spins opposed in half of the Ti1–Ti1 pairs at 2.67 Å)", "energy_meV_per_magnetic_atom": -9.0}, {"order": "no moments", "energy_meV_per_magnetic_atom": 0}]}, "ground_state": {"method": "r²SCAN", "program": "dft", "energy_above_hull_meV_per_atom": 63}, "notes_on_the_results": {"notes": ["By their coarse meshes of k-points, the list's energies can be several meV off.", "The crystal lies 63 meV per atom above another structure of this formula, one from Alexandria in space group P-62m.", "Spins are opposed in half of the Ti1–Ti1 pairs at 2.68 Å and in all of the Ti1–Ti2 pairs at 2.92 Å. The spins form alternating (001) layers, 1.3 to 2.7 Å apart. Only some starts reach its moments, and DFT often gives such a metal moments that the real one lacks, so this one's may not be real.", "This is the lowest state found from nine collinear starts. The list's distances and energies, per magnetic atom, are from rougher runs with fewer k-points, on the structure relaxed from parallel spins. With the two compared states relaxed and with the full k-points, this state lies 7.2 meV per magnetic atom below the state without moments. The atoms that count as magnetic here are 3/4 of the Ti."]}}